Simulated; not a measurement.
{"series": "Knocking atoms off fluorinated bixbyite In₂O₃(111), with 3.4 bridging F per nm², along the normal", "what_changes": "the kicked atoms", "about": "These values are gathered from the members' own records, and the series may have further members that aren't given here. A pair of members is compared in the methods that have both. The methods disagree on it if two put it in opposite orders, each by more than any stated margin, and it's otherwise too close to tell if one is within that margin. Signs are counted likewise. A percentage is null where the mean size is within the margin. Agreement between methods doesn't show that they're right.", "quantities": [{"quantity": "the least kick that takes it off, in eV", "methods_and_checks": ["Molecular dynamics in r²SCAN in VASP, on few k-points, with each threshold found to within 3%. Where surfaces are compared, each has one site, chosen for its few bonds to the host, and beside a foreign atom if any is. It needn't be the easiest site. A group's atoms all get the same velocity, and the threshold for a recoil of just one of them could be quite different. A sample was searched again in other functionals. Three thresholds in r²SCAN were checked against electron-beam damage. A threshold's largest part is the energy to free an atom, which was checked by 24 elements' cohesive energies, without zero-point or spin–orbit terms. In r²SCAN those are a mean of 0.36 eV (6%) off, and the differences between elements 0.51 eV (25%), of which 94% have the right sign. The three thresholds meet the marks that were set beforehand, and those differences miss theirs, of 20%. Neither check has a surface of this sort, so it's unchecked."], "members": [{"member": "F from atom 120, with 3 bonds to In", "r²SCAN": 5.95}, {"member": "F from atom 123, with 2 bonds to In", "note": "Its own record lists doubts.", "r²SCAN": 5.11}, {"member": "In from atom 101, with 6 bonds to F and O", "note": "InF₃ leaves.", "r²SCAN": 10.1}, {"member": "InF from atom 101, with 7 bonds to F, In and O", "note": "InF₃ leaves.", "r²SCAN": 12.6}, {"member": "O from atom 117, with 3 bonds to In", "r²SCAN": 6.78}, {"member": "O from atom 92, with 4 bonds to In", "r²SCAN": 7.97}]}, {"quantity": "the frozen removal energy, in eV", "methods_and_checks": ["In VASP, on few k-points. The energy to take the kicked atoms far away with every atom frozen, theirs and the slab's, as single points on the r²SCAN structure. The slab and the free atoms are each neutral, and each the lowest that a few starting spins led to. The other methods start from r²SCAN's electronic states, and only rVV10 has long-range dispersion. Nothing relaxes, so it's more than a desorption energy. It can't be measured."], "members": [{"member": "F from atom 120, with 3 bonds to In", "r²SCAN": 5.76, "r²SCAN+rVV10": 5.83, "PBEsol": 5.62, "RPBE": 5.11, "HSE06": 5.58}, {"member": "F from atom 123, with 2 bonds to In", "note": "Its own record lists doubts.", "r²SCAN": 5.19, "r²SCAN+rVV10": 5.24, "PBEsol": 5.03, "RPBE": 4.61, "HSE06": 5.11}, {"member": "In from atom 101, with 6 bonds to F and O", "r²SCAN": 12.57, "r²SCAN+rVV10": 12.9, "PBEsol": 12.45, "RPBE": 10.44, "HSE06": 12.48}, {"member": "InF from atom 101, with 7 bonds to F, In and O", "r²SCAN": 9.99, "r²SCAN+rVV10": 10.39, "PBEsol": 9.56, "RPBE": 7.45, "HSE06": 9.91}, {"member": "O from atom 117, with 3 bonds to In", "r²SCAN": 6.26, "r²SCAN+rVV10": 6.33, "PBEsol": 6.35, "RPBE": 5.55, "HSE06": 6.05}, {"member": "O from atom 92, with 4 bonds to In", "r²SCAN": 6.55, "r²SCAN+rVV10": 6.64, "PBEsol": 6.58, "RPBE": 5.69, "HSE06": 6.29}], "agreement": {"margin": 0.1, "all methods": {"on_each_member's_sign": {"agree": 6, "disagree": 0}, "on_each_pair's_order": {"agree": 15, "disagree": 0}}, "r²SCAN+rVV10 against r²SCAN": {"on_each_member's_sign": {"agree": 6, "disagree": 0}, "on_each_pair's_order": {"agree": 15, "disagree": 0}, "mean_difference": 0.168, "mean_absolute_difference_as_percent_of_the_mean_size": 2.2, "mean_absolute_difference_in_changes_between_members_as_percent_of_their_mean_size": 5.1}, "PBEsol against r²SCAN": {"on_each_member's_sign": {"agree": 6, "disagree": 0}, "on_each_pair's_order": {"agree": 15, "disagree": 0}, "mean_difference": -0.122, "mean_absolute_difference_as_percent_of_the_mean_size": 2.1, "mean_absolute_difference_in_changes_between_members_as_percent_of_their_mean_size": 6.4}, "RPBE against r²SCAN": {"on_each_member's_sign": {"agree": 6, "disagree": 0}, "on_each_pair's_order": {"agree": 15, "disagree": 0}, "mean_difference": -1.24, "mean_absolute_difference_as_percent_of_the_mean_size": 16.1, "mean_absolute_difference_in_changes_between_members_as_percent_of_their_mean_size": 28.8}, "HSE06 against r²SCAN": {"on_each_member's_sign": {"agree": 6, "disagree": 0}, "on_each_pair's_order": {"agree": 15, "disagree": 0}, "mean_difference": -0.15, "mean_absolute_difference_as_percent_of_the_mean_size": 1.9, "mean_absolute_difference_in_changes_between_members_as_percent_of_their_mean_size": 2.8}}}]}